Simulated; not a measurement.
{"material": "amorphous Ge₃₀As₇S₃₅Te₂₈", "nominal_atomic_percent": {"As": 7.0, "Ge": 30.0, "S": 35.0, "Te": 28.0}, "how_its_cells_were_made": "A learned potential (a NEP) cooled 6 melts of about 100 atoms (starting temperature 1200 K) at 0.7 K/ps, under 0.3 GPa, and another, PET-MAD, annealed them. VASP, in r²SCAN+rVV10 without spin, then relaxed each glass's atoms and volume at 0 K. The melts were cooled under a load, which was chosen to bring six trial glasses near their measured densities. So fast a quench leaves more disorder than a real glass has, and the composition may really crystallise or unmix.", "cells": 6, "density": {"method": "The volume that VASP's r²SCAN+rVV10 gave after the learned potential's quench.", "known_error": "It was about 4% under the measured density in 32 chalcogenide glasses and films.", "g_per_cm3": 4.1}, "thermal_conductivity": {"method": "Calculated by the harmonic theory of Allen and Feldman, in r²SCAN+rVV10 without spin, by our plane-wave PAW DFT code. That relaxed each cell's atoms again at its volume, to 0.003 eV/Å, and found its force constants by perturbation theory, at 300 eV and Γ. They were interpolated to 4×4×4 wavevectors, with the long-ranged forces of the Born charges. A mode's diffusivity sums its couplings to the others by the heat flux, and we gave that sum's delta function a Gaussian's standard deviation of 0.45 to 0.49 meV, which is four spacings of the lower half of the modes. The modes have Bose–Einstein statistics, and the structure is frozen at every temperature. Anharmonicity, the long free paths of sound waves, any electrons' heat and a film's interfaces are left out.", "known_error": "It usually reads low, and it failed its check on changes. For about 35 chalcogenide glasses and films at room temperature, it gave a median of about 0.75 of the measured value, and 0.6 to 1.15 for eight in ten. Most bulk selenides read about 0.7, as did Ge₂Sb₂Te₅, the best-measured film, while one laboratory's films and two Te-rich glasses mostly read high. It followed the changes among bulk Ge–Ga–Se glasses, but among like tellurides it did worse than assuming none. Other temperatures are unchecked, and many such glasses soften or crystallise below 600 K.", "numerical_tests": "In tests on about ten chalcogenide cells, another k-point moved the value at 300 K by up to 4%, and the recommended 500 eV by about 1% at most. Leaving out the Born charges' forces lowered it by 2 to 6%. VASP's force constants, with our own sum, gave 7% more in one cell. Twice the atoms moved GeSe₂'s by −1 ± 3%.", "at_300_k_w_per_m_k": 0.15, "its_standard_error_over_the_cells": 0.003, "by_cell_at_300_k_w_per_m_k": {"1": 0.145, "2": 0.156, "3": 0.139, "4": 0.155, "5": 0.145, "6": 0.16}, "thermal_diffusivity_at_300_k_mm2_per_s": 0.117, "by_temperature_w_per_m_k": {"100 K": 0.132, "150 K": 0.141, "200 K": 0.146, "250 K": 0.148, "300 K": 0.15, "400 K": 0.152, "500 K": 0.152, "600 K": 0.153}}, "minimum_thermal_conductivity": {"method": "Cahill and Pohl's formula, for comparison, with the speeds of sound from Voigt's averages of VASP's r²SCAN+rVV10 elastic constants. For those a learned potential proposed how the ions follow a strain.", "known_error": "It reads high. For about 35 chalcogenides, the value at 300 K was a median 1.3 times the measured one, and 1.1 to 2.1 for eight in ten. Such cells' Young's moduli average about 14% under the measured ones, so the speeds are probably a little low.", "longitudinal_and_transverse_speeds_km_per_s": [2.46, 1.35], "at_300_k_w_per_m_k": 0.29, "at_high_temperature_w_per_m_k": 0.3}, "thermodynamics": {"method": "Our harmonic sums over the same r²SCAN+rVV10 modes of our DFT code, at constant volume.", "known_error": "They weren't checked against measurements. They leave out anharmonicity, expansion, the glass transition and the configurational entropy.", "heat_capacity_j_per_g_k": {"100 K": 0.212, "150 K": 0.26, "200 K": 0.287, "250 K": 0.302, "300 K": 0.312, "400 K": 0.322, "500 K": 0.327, "600 K": 0.33}, "vibrational_entropy_at_300_k_j_per_k_and_mole_of_atoms": 37.8, "zero_point_energy_mev_per_atom": 32.2}, "vibrations": {"method": "Our sums over the same harmonic r²SCAN+rVV10 modes and Allen–Feldman diffusivities of our DFT code, with the cells pooled. A participation ratio is 1 where all atoms share a mode's energy equally.", "known_error": "They weren't checked against measurements. In four cells of various glasses, VASP's wavenumbers agreed within about 5 cm⁻¹ (root mean square). So small a cell describes the lowest band poorly, and overstates a localised mode's participation ratio.", "columns": ["per cent of the modes", "their mean diffusivity in mm²/s", "per cent of the conductivity at 300 K", "their mean participation ratio at Γ", "per cent of the infrared intensity at Γ, by the Born charges of every cell"], "by_wavenumber_per_cm": {"0 to 50": [13.8, 0.316, 40.2, 0.32, 1.1], "50 to 100": [22.0, 0.176, 35.4, 0.39, 4.1], "100 to 150": [16.6, 0.087, 12.9, 0.3, 8.1], "150 to 200": [13.7, 0.042, 5.1, 0.19, 9.4], "200 to 250": [9.0, 0.021, 1.6, 0.09, 7.1], "250 to 300": [2.9, 0.009, 0.2, 0.05, 6.0], "300 to 350": [7.8, 0.026, 1.5, 0.09, 25.4], "350 to 400": [11.1, 0.035, 2.8, 0.12, 32.9], "400 to 450": [3.0, 0.016, 0.3, 0.08, 5.9], "450 to 500": [0.1, 0.0, 0.0, 0.02, 0.1]}}, "dielectric_response": {"method": "Perturbation theory in r²SCAN+rVV10 by our DFT code, on one shifted k-point, with the ions' part from the harmonic modes at Γ. One soft mode can dominate that part in a cell, so these are medians over every cell.", "known_error": "These weren't checked against measurements, and defect levels in a quenched cell's gap can inflate them. In 99 chalcogenide cells the electronic constant was a median 6% above that of a method in VASP, and the static one 9%. In cells 1, 2, 3, 5 and 6, the program warned that the k-points may be too few for this response.", "electronic_dielectric_constant": 8.57, "static_dielectric_constant": 13.1, "mean_born_charges_e": {"As": 0.88, "Ge": 2.35, "S": -1.7, "Te": -0.65}}, "run_times": ["r²SCAN+rVV10 relaxation, perturbation theory with a field and Allen–Feldman sums in our DFT code, 6 runs (99 to 101 atoms): 776 to 1,010 s each on 16 vCPUs (AMD EPYC)."]}